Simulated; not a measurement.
{"formula": "LaSbS2Br2", "space_group": "P2_1/c", "property": "relaxed structure and ground state", "method": {"name": "PBEsol", "program": "VASP 6.6.1", "in_general": "The crystal is relaxed with density functional theory in VASP, a plane-wave PAW code, using PBEsol, a GGA functional, with spin. DFT starts from a learned potential's guess (PET-MAD or PET-OMat) where that lies near the starting structure, and from the starting structure too where the guess goes far. A few collinear magnetic orders are tried wherever a moment survives, and the relaxation keeps the starting symmetry unless such an order lowers it. All this is at 0 K, for perfectly ordered crystals, without zero-point energy, spin–orbit coupling, a Hubbard U or long-range dispersion forces. VASP gives the energies, forces and stresses, and our own optimiser moves the atoms and the cell, with the stress corrected for the finite cutoff."}, "structure": {"cell": {"a": 8.714, "b": 9.168, "c": 16.954, "beta": 104.41}, "sites": [["La", "4e", 0.1116, 0.1207, 0.2346], ["La", "4e", 0.3769, 0.6098, 0.2575], ["Sb", "4e", 0.2268, 0.6564, 0.944], ["Sb", "4e", 0.2356, 0.0468, 0.9631], ["S", "4e", 0.0258, 0.6499, 0.4497], ["S", "4e", 0.1592, 0.68, 0.7973], ["S", "4e", 0.1642, 0.0814, 0.8152], ["S", "4e", 0.4288, 0.6473, 0.4469], ["Br", "4e", 0.053, 0.6006, 0.1255], ["Br", "4e", 0.337, 0.5777, 0.655], ["Br", "4e", 0.3434, 0.1917, 0.667], ["Br", "4e", 0.4219, 0.1062, 0.3691]], "relaxed_in": "PBEsol", "starting_structure": "a measured one from the Crystallography Open Database", "before_relaxation": {"space_group": "P2_1/c", "cell": {"a": 8.785, "b": 9.236, "c": 17.372, "beta": 104.09}, "sites": [["La", "4e", 0.1139, 0.1351, 0.2366], ["La", "4e", 0.3776, 0.6301, 0.2555], ["Sb", "4e", 0.2269, 0.6602, 0.946], ["Sb", "4e", 0.2304, 0.0446, 0.9536], ["S", "4e", 0.027, 0.6493, 0.4481], ["S", "4e", 0.1606, 0.666, 0.804], ["S", "4e", 0.1632, 0.0655, 0.8117], ["S", "4e", 0.4266, 0.6484, 0.448], ["Br", "4e", 0.0549, 0.6247, 0.1274], ["Br", "4e", 0.3385, 0.5607, 0.6593], ["Br", "4e", 0.3421, 0.1756, 0.6652], ["Br", "4e", 0.4224, 0.1276, 0.3679]]}}, "values": {"volume_Å3_per_atom": 27.33, "density_g_per_cm3": 4.91, "formation_energy_eV_per_atom": -1.333, "band_gap_eV": 2.05, "least_direct_gap_eV": 2.07, "magnetic_order": "none"}, "measured": ["Measured at an unlisted temperature: a = 8.785 Å, b = 9.236 Å, c = 17.372 Å and β = 104.09° (Gout et al., Journal of Solid State Chemistry 158, 218, 2001; COD 1526152). The relaxed volume is 4.0% smaller. In the measured cell, the relaxed fractional coordinates put every atom within 0.23 Å of its measured place."], "notes_on_the_results": {"notes": ["Relaxed LaSbS₂Br₂: space group P2_1/c, 48 atoms in the primitive cell, 27.33 Å³ per atom, 4.91 g/cm³", "Neighbours: La1 has 5 S at 2.93 to 3.07 Å and 4 Br (1 at 3.07, 2 at 3.08 and 1 at 3.21 Å). La2 has 3 S (1 at 2.89, 1 at 2.90 and 1 at 3.15 Å) and 6 Br at 3.06 to 3.32 Å. Sb1 has 3 S (1 at 2.42 and 2 at 2.51 Å) and 2 Br at 3.37 and 3.38 Å [SbS₃ trigonal pyramid; 2 more Br at 3.79 to 3.85 Å]. Sb2 has 5 S (3 at 2.45 to 2.54 and 2 at 3.08 to 3.15 Å) and 1 Br at 3.35 Å [SbS₃ trigonal pyramid]. S1 has 3 Sb (1 at 2.51, 1 at 2.54 and 1 at 3.15 Å, the nearest two 91° apart) and 1 La at 3.07 Å. S2 and S3 have 1 Sb at 2.42 to 2.45 Å and 3 La at 2.89 to 3.04 Å. S4 has 3 Sb (2 at 2.51 and 1 at 3.08 Å, the nearest two 91° apart) and 1 La at 3.15 Å. Br1 and Br4 have 2 La at 3.07 to 3.14 Å and 1 Sb at 3.37 to 3.38 Å. Br2 has 3 La (1 at 3.09, 1 at 3.21 and 1 at 3.32 Å) and 1 Sb at 3.35 Å. Br3 has 3 La (1 at 3.06, 1 at 3.08 and 1 at 3.14 Å). The shortest Sb–Sb distance is 3.59 Å.", "Formation energy: −1.333 eV per atom, from double hcp La (space group P6_3/mmc), rhombohedral Sb (space group R-3m), orthorhombic S₈ (space group Fddd) and solid Br₂ (space group Cmce).", "Magnetism: no moments survive from a start with parallel spins.", "Band gap (PBEsol): 2.05 eV, indirect, from a point near k = (0.44, 0.08, 0.28) to a point near k = (0.31, 0, −0.57). At their nearest, the two edges' k-points lie 0.12 Å⁻¹ apart. The least direct gap is 2.07 eV, at a point near k = (0.39, 0, −0.61). Here k is in the reciprocal axes of the conventional cell."]}, "run_times": {"this_calculation": ["The learned potential PET-MAD, first guess at the structure, which DFT may not use (48 atoms): 16 s on 4 vCPUs (AMD EPYC).", "VASP, PBEsol single point (48 atoms, 4 k-points, spin-polarised, light settings): 17 min on 32 vCPUs (AMD EPYC).", "The learned potential PET-OMat, finite-difference Hessian to precondition DFT's relaxation, 2 runs (48 atoms): 13 to 15 s each on 4 vCPUs (Intel Xeon).", "VASP, PBEsol relaxation, 2 runs (48 atoms): 59 min (4 k-points, 7 steps) and 4.8 h (24 k-points, 11 steps) on 32 vCPUs (Intel Xeon).", "VASP, PBEsol single point with band energies (48 atoms, 12 k-points, bands at 107 k-points): 3.6 h on 32 vCPUs (Intel Xeon).", "Together these used 311 vCPU-hours."]}}